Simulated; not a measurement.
{"material": "amorphous SiO₂/largely crystalline HfO₂ with an oxide layer of 75% Ge and 25% Ba", "family": "dipole layers between amorphous silica and largely crystalline hafnia", "design": {"dopant": "Ba", "codopant": "Ge", "share": 75}, "added_cations_1e14_per_cm2": {"Ba": 1.81, "Ge": 5.44}, "method": "Learned potentials made this structure. NEP89 quenched the two films, and PET-MAD relaxed them, and then, with every mass set to 25 u, melted the middle of the stack at 5000 K, held it at 3200 K for 4.5 ps, cooled it to 1400 K in 9 ps and then to 100 K, and relaxed it. r²SCAN at 500 eV (PAW, Γ point, dipole correction) then relaxed it for up to 12 steps, towards 0.12 eV/Å. Atoms tagged 0 stayed where the potentials put them, and those tagged 2 moved as one body. The undoped stacks' and crystalline oxides' values were calculated beforehand in the DFT code, with the same PAW files. A threshold shift is the vacuum step of a blank, which is the same stack with a layer of HfO₂, less this stack's.", "check_against_measurements": "This method missed its check: for six elements, differences between mean shifts were 0.32 V off, where 0.25 was allowed and predicting no change gives 0.44. That supports a large change's direction, and not its size. The other quantities are unchecked. No measured shift was compared for Ba. No measured shift was compared for Ge.", "limits": "There is no silicon channel, gate metal or fixed charge, and the layer was put at the interface by hand. The potentials have no explicit long-range electrostatics. PET-MAD's energies favour large dipoles more than r²SCAN's do, so it probably exaggerates differences between layers. The slab's free faces can set its gap. The melt's height is fixed by an assumed volume for each oxide, which the added thickness mostly repeats.", "note": "This is one small glass. Its step scatters from glass to glass by 0.6 to 1.2 V, depending on the layer, so only the mean of many is a prediction. A state's shares are as the DFT code divides it among the atoms, and another division would give other shares.", "zero_of_the_shifts": "The blank only adds HfO₂ to HfO₂, which should shift nothing, yet its vacuum step lies 0.26 ± 0.05 V from that of the stack with no layer, for an unknown cause. So the zero of these shifts is unsure by about that much, and those from the blank were mostly more negative than the measured ones.", "threshold_shift_of_all_cells_V": {"mean": -0.513, "standard_error": 0.077, "cells": 126, "mean_from_the_stack_with_no_layer": -0.243}, "r2SCAN": {"vacuum_step_hafnia_less_silica_eV": -0.899, "slab_gap_eV": 4.148, "highest_filled_state_shares": {"O": 0.95, "Si": 0.0, "Hf": 0.05, "Ba": 0.0, "Ge": 0.0}, "lowest_empty_state_shares": {"O": 0.61, "Si": 0.02, "Hf": 0.17, "Ba": 0.02, "Ge": 0.18}, "threshold_shift_V": -1.1, "largest_force_left_eV_per_angstrom": 0.379, "dopants": {"Ba": {"effective_coordination_number": 6.39, "oxygen_bond_angstrom": 2.779, "share_of_its_oxygens_on_Si": 0.38, "share_of_its_oxygens_on_Hf": 0.62}, "Ge": {"effective_coordination_number": 4.21, "oxygen_bond_angstrom": 1.786, "share_of_its_oxygens_on_Si": 0.17, "share_of_its_oxygens_on_Hf": 0.71}}, "Si_O_Si_bridges": 44, "oxygens_on_one_Si": 8, "O_O_bonds": 0}, "HSE06_on_that_structure": {"vacuum_step_hafnia_less_silica_eV": -1.008, "slab_gap_eV": 5.228}, "structure_from_the_learned_potentials": {"cell_angstrom": [10.5, 10.5, 29.0], "elements": "O O O O Si O O Si O O O Si O O Si O O Si O O O O O O O O O O Si O Si O Si O O Si O Si O O O O Si O Si O O Si O O Si Si Si O O Si O O O O O Si Si O Si Si O Si Si Si O O O O O O O O O O O Hf Hf O Hf Hf O O O O O O O O O O O O O Hf O Hf O Hf O O O Hf O O O O Hf O O O O O Hf O Hf O Hf Hf Hf Hf Hf Hf Hf Hf O O O Hf Hf O O Hf O O O Hf O Hf O Ba O O O O Ge Ge Ba Ge O O O O O Ge Ge O Ge O O O", "tags": "1011110101001111001100110100100110001000100101010101011100000001010010011121111122212121112221212222221212111222111122121121111121221222222211121111111111111111111111", "positions_angstrom": [[1.284, 1.803, 9.939], [8.316, 8.392, 5.326], [2.594, 3.702, 10.918], [0.762, 10.303, 12.342], [2.644, 2.114, 10.78], [8.968, 4.879, 12.464], [6.318, 6.711, 5.148], [4.269, 1.445, 13.392], [1.421, 1.264, 5.401], [6.27, 1.223, 10.022], [6.534, 1.057, 5.826], [5.37, 5.598, 5.839], [4.32, 9.79, 10.119], [4.294, 5.105, 9.456], [9.02, 7.645, 10.658], [10.242, 2.611, 12.261], [9.181, 1.003, 5.468], [1.27, 0.757, 8.698], [9.196, 0.688, 14.77], [7.731, 2.709, 11.609], [0.269, 9.429, 5.602], [5.67, 9.144, 5.634], [3.724, 5.513, 12.118], [3.41, 7.476, 9.063], [2.613, 5.385, 7.442], [5.241, 3.481, 11.152], [7.86, 4.992, 8.004], [8.038, 2.604, 7.184], [4.007, 4.478, 10.906], [3.978, 0.631, 5.602], [2.709, 4.539, 6.058], [9.142, 6.318, 9.767], [3.791, 8.32, 10.416], [3.137, 3.019, 6.355], [5.168, 0.045, 7.9], [8.206, 8.943, 8.226], [1.202, 9.874, 9.567], [0.126, 0.5, 5.985], [1.202, 4.577, 5.466], [2.591, 0.856, 7.771], [2.982, 1.493, 12.302], [9.595, 8.329, 7.648], [6.825, 8.054, 5.909], [8.259, 7.383, 12.047], [2.78, 1.459, 6.27], [3.834, 1.723, 9.758], [8.992, 4.563, 5.664], [7.83, 6.012, 12.799], [10.44, 6.802, 5.674], [5.663, 1.422, 12.572], [10.389, 5.257, 6.146], [1.075, 9.305, 11.099], [3.793, 6.082, 8.283], [10.487, 8.137, 11.057], [9.438, 3.8, 9.973], [6.245, 2.237, 11.305], [3.939, 5.173, 5.17], [8.042, 10.459, 7.661], [7.034, 8.044, 7.538], [0.086, 0.824, 7.597], [4.993, 6.322, 7.24], [9.786, 8.22, 6.032], [7.77, 4.099, 6.654], [8.227, 8.811, 9.823], [9.235, 4.966, 8.873], [4.917, 0.571, 9.398], [6.305, 4.276, 5.996], [5.329, 0.082, 6.277], [9.129, 3.512, 11.557], [7.97, 1.132, 6.549], [10.423, 5.112, 7.781], [2.496, 8.528, 11.41], [0.009, 1.756, 17.541], [7.018, 8.716, 19.119], [5.753, 7.024, 23.798], [5.63, 4.904, 15.942], [7.253, 5.881, 18.931], [9.737, 3.51, 20.086], [7.623, 6.237, 14.364], [7.88, 7.161, 16.656], [8.516, 1.773, 22.036], [1.796, 8.77, 23.425], [4.382, 0.021, 22.325], [1.561, 0.679, 15.173], [9.629, 3.523, 22.325], [8.305, 4.106, 18.662], [5.794, 5.268, 21.842], [4.341, 3.367, 20.239], [2.965, 8.81, 18.726], [4.817, 6.937, 17.892], [8.195, 7.019, 23.851], [2.943, 0.021, 23.849], [3.266, 5.271, 22.037], [4.412, 0.029, 14.243], [0.502, 7.023, 23.797], [10.434, 10.455, 20.073], [5.753, 3.52, 23.8], [0.545, 8.769, 21.84], [2.943, 3.52, 23.853], [1.795, 5.27, 23.425], [8.194, 0.02, 23.849], [7.048, 8.77, 23.426], [5.293, 8.864, 16.313], [1.796, 1.769, 23.425], [1.687, 3.741, 19.311], [0.544, 5.271, 21.838], [6.714, 3.658, 19.788], [0.915, 8.666, 19.648], [9.94, 7.133, 20.229], [3.266, 1.772, 22.036], [8.518, 8.77, 22.036], [8.515, 5.272, 22.035], [6.109, 6.842, 15.764], [10.358, 8.442, 18.101], [6.374, 1.258, 15.941], [1.948, 6.634, 19.227], [8.194, 3.522, 23.852], [5.794, 1.763, 21.843], [4.811, 3.175, 16.279], [0.543, 1.762, 21.841], [0.241, 1.303, 13.653], [4.608, 6.963, 20.307], [7.046, 1.769, 23.427], [0.556, 5.328, 19.721], [5.123, 8.71, 19.459], [5.381, 5.262, 19.484], [0.56, 1.796, 19.612], [5.965, 1.762, 19.698], [4.38, 3.522, 22.329], [8.511, 7.636, 18.426], [2.943, 7.02, 23.85], [5.794, 8.769, 21.842], [8.444, 9.842, 16.855], [9.632, 0.022, 22.323], [7.046, 5.271, 23.427], [3.266, 8.771, 22.035], [0.503, 3.523, 23.794], [4.381, 7.023, 22.326], [5.753, 0.022, 23.798], [0.502, 0.021, 23.797], [7.715, 1.482, 18.734], [8.302, 1.37, 16.837], [2.702, 2.808, 16.864], [9.632, 7.022, 22.323], [4.882, 7.22, 14.129], [10.011, 5.768, 15.527], [4.861, 0.06, 20.17], [4.181, 2.646, 14.461], [2.408, 1.395, 19.222], [9.777, 5.482, 18.19], [1.239, 2.063, 16.234], [3.028, 7.206, 17.856], [2.376, 8.706, 14.542], [3.25, 2.946, 18.763], [8.178, 3.408, 16.848], [2.242, 6.952, 16.377], [5.016, 7.722, 11.263], [4.851, 2.03, 18.058], [4.138, 4.42, 18.04], [5.852, 10.146, 15.29], [5.04, 6.561, 12.552], [7.185, 9.315, 14.44], [8.819, 9.397, 15.178], [6.415, 5.56, 12.178], [10.082, 8.346, 14.758], [0.44, 2.988, 14.978]]}, "structure_after_r2SCAN": {"cell_angstrom": [10.5, 10.5, 29.0], "elements": "O O O O Si O O Si O O O Si O O Si O O Si O O O O O O O O O O Si O Si O Si O O Si O Si O O O O Si O Si O O Si O O Si Si Si O O Si O O O O O Si Si O Si Si O Si Si Si O O O O O O O O O O O Hf Hf O Hf Hf O O O O O O O O O O O O O Hf O Hf O Hf O O O Hf O O O O Hf O O O O O Hf O Hf O Hf Hf Hf Hf Hf Hf Hf Hf O O O Hf Hf O O Hf O O O Hf O Hf O Ba O O O O Ge Ge Ba Ge O O O O O Ge Ge O Ge O O O", "tags": "1011110101001111001100110100100110001000100101010101011100000001010010011121111122212121112221212222221212111222111122121121111121221222222211121111111111111111111111", "positions_angstrom": [[1.324, 1.775, 9.949], [8.316, 8.392, 5.326], [2.656, 3.633, 11.004], [0.772, 10.174, 12.195], [2.698, 2.053, 10.779], [9.118, 4.831, 12.313], [6.318, 6.711, 5.148], [4.347, 1.28, 13.291], [1.421, 1.264, 5.401], [6.337, 1.235, 9.938], [6.534, 1.057, 5.826], [5.37, 5.598, 5.839], [4.395, 9.793, 10.134], [4.255, 5.092, 9.468], [9.065, 7.631, 10.626], [10.287, 2.492, 12.123], [9.181, 1.003, 5.468], [1.27, 0.757, 8.698], [9.21, 0.47, 14.513], [7.771, 2.691, 11.593], [0.269, 9.429, 5.602], [5.67, 9.144, 5.634], [3.842, 5.485, 12.134], [3.469, 7.496, 9.035], [2.613, 5.385, 7.442], [5.299, 3.445, 11.134], [7.86, 4.992, 8.004], [8.038, 2.604, 7.184], [4.051, 4.434, 10.922], [3.978, 0.631, 5.602], [2.709, 4.539, 6.058], [9.079, 6.285, 9.771], [3.881, 8.311, 10.389], [3.137, 3.019, 6.355], [5.168, 0.045, 7.9], [8.206, 8.943, 8.226], [1.258, 9.83, 9.481], [0.126, 0.5, 5.985], [1.202, 4.577, 5.466], [2.591, 0.856, 7.771], [3.045, 1.305, 12.223], [9.595, 8.329, 7.648], [6.825, 8.054, 5.909], [8.382, 7.384, 12.056], [2.78, 1.459, 6.27], [3.878, 1.724, 9.727], [8.992, 4.563, 5.664], [7.976, 5.939, 12.677], [10.44, 6.802, 5.674], [5.723, 1.268, 12.44], [10.389, 5.257, 6.146], [1.139, 9.198, 10.973], [3.793, 6.082, 8.283], [10.591, 8.002, 10.891], [9.466, 3.734, 9.882], [6.303, 2.195, 11.256], [3.939, 5.173, 5.17], [8.042, 10.459, 7.661], [7.034, 8.044, 7.538], [0.086, 0.824, 7.597], [4.993, 6.322, 7.24], [9.786, 8.22, 6.032], [7.77, 4.099, 6.654], [8.263, 8.811, 9.825], [9.235, 4.966, 8.873], [4.962, 0.575, 9.389], [6.305, 4.276, 5.996], [5.329, 0.082, 6.277], [9.192, 3.434, 11.462], [7.97, 1.132, 6.549], [10.423, 5.112, 7.781], [2.565, 8.469, 11.352], [0.204, 1.595, 17.257], [7.241, 8.389, 18.906], [6.02, 6.811, 23.454], [5.971, 4.661, 15.679], [7.379, 5.597, 18.423], [9.977, 3.286, 19.768], [7.787, 6.027, 14.242], [8.096, 7.231, 16.364], [8.783, 1.559, 21.692], [2.063, 8.556, 23.08], [4.649, -0.192, 21.981], [1.65, 0.501, 14.922], [9.896, 3.309, 21.981], [8.486, 3.81, 18.358], [6.061, 5.054, 21.498], [4.563, 3.129, 19.912], [2.996, 8.568, 18.271], [4.911, 6.764, 17.337], [8.462, 6.805, 23.506], [3.21, -0.193, 23.505], [3.534, 5.058, 21.693], [4.508, -0.084, 14.229], [0.769, 6.809, 23.452], [10.636, 10.236, 19.738], [6.02, 3.307, 23.456], [0.812, 8.555, 21.495], [3.21, 3.307, 23.508], [2.062, 5.057, 23.08], [8.461, -0.194, 23.504], [7.315, 8.556, 23.082], [5.445, 9.189, 16.695], [2.063, 1.555, 23.08], [1.914, 3.506, 19.017], [0.811, 5.058, 21.494], [6.926, 3.489, 19.569], [1.109, 8.462, 19.286], [10.175, 6.899, 19.904], [3.533, 1.558, 21.692], [8.785, 8.556, 21.691], [8.782, 5.058, 21.69], [6.327, 6.581, 15.634], [10.51, 8.212, 17.77], [6.552, 1.31, 15.643], [2.168, 6.341, 18.884], [8.461, 3.308, 23.508], [6.061, 1.549, 21.498], [5.036, 3.0, 16.024], [0.81, 1.548, 21.496], [0.253, 1.14, 13.482], [4.879, 6.838, 19.864], [7.313, 1.555, 23.082], [0.758, 5.08, 19.4], [5.333, 8.598, 18.744], [5.586, 5.065, 19.203], [0.797, 1.573, 19.318], [6.199, 1.583, 19.377], [4.648, 3.308, 21.984], [8.719, 7.331, 18.215], [3.21, 6.807, 23.506], [6.061, 8.555, 21.498], [8.588, 9.843, 16.734], [9.899, -0.192, 21.979], [7.313, 5.057, 23.082], [3.533, 8.557, 21.691], [0.77, 3.309, 23.45], [4.648, 6.809, 21.982], [6.021, -0.192, 23.454], [0.769, -0.193, 23.452], [7.966, 1.558, 18.348], [8.584, 1.33, 16.429], [2.906, 2.608, 16.581], [9.899, 6.808, 21.979], [5.057, 7.13, 14.115], [10.218, 5.51, 15.295], [5.156, -0.17, 19.739], [4.272, 2.564, 14.24], [2.624, 1.159, 18.88], [9.926, 5.256, 17.921], [1.439, 1.897, 15.98], [3.12, 6.935, 17.47], [2.329, 8.562, 14.348], [3.466, 2.728, 18.458], [8.483, 3.352, 16.451], [2.261, 6.652, 16.028], [5.098, 7.711, 11.242], [5.061, 1.832, 17.755], [4.348, 4.234, 17.742], [5.938, 10.144, 15.328], [5.182, 6.529, 12.504], [7.132, 9.1, 14.508], [8.83, 9.12, 15.144], [6.55, 5.56, 12.025], [10.15, 8.217, 14.564], [0.55, 2.811, 14.773]]}, "run_times": ["melt and quench of 2 cells with the learned potential PET-MAD, 64 runs (166 atoms): 2,185 to 6,612 s each on 4 vCPUs (AMD EPYC, Intel Xeon).", "r²SCAN relaxation, 128 runs (166 atoms): 106 to 1,053 s each on 16 vCPUs (AMD EPYC, Intel Xeon).", "HSE06 single point, 4 runs (166 atoms): 388 to 528 s each on 16 vCPUs (AMD EPYC)."]}